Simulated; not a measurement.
{"formula": "NbRh2Pd2", "space_group": "Cmcm", "property": "optical response and colour of a metal", "method": {"name": "r²SCAN", "program": "dft", "known_error": "In our tests on 21 metals, its reflectance near 633 nm missed the measured one by 4 percentage points in the median, but by 19 to 28 in copper, TiN and AuAl₂, and in an earlier test by 38 in VN."}, "notes": ["The spectrum is that of independent particles, without local fields or spin–orbit coupling. The free electrons' damping isn't calculated, but taken as 0.1 eV. The transitions between bands are smeared by 0.1 eV, and their lifetimes, which would smooth peaks and dips, are left out.", "A reflectance is a flat surface's at normal incidence, and the colour is that of its mirror reflection in daylight. They and ε are means over polarisations. The film is free-standing and has that mean ε, and the sunlight is AM1.5G. The sphere is far smaller than the wavelength, and a value for a range is a mean over photon energy. The dip is the lowest clear local minimum from 390 to 750 nm, and its place is only rough.", "The lowest plasmon is taken as the first energy at which ε₁ rises through zero with an ε₂ under 2, or under 5 if that zero is sharp. The strongest peak of energy loss can lie far higher. Over 8 eV ε₁ often grazes zero, so the plasmon can be many eV wide, and another zero could have counted. Its energy hasn't been tested against measurement."], "structure": {"cell": {"a": 3.896, "b": 19.568, "c": 3.889}, "sites": [["Nb", "4c", 0, 0.1552, 0.25], ["Rh", "4c", 0, 0.3516, 0.25], ["Rh", "4c", 0, 0.7499, 0.25], ["Pd", "4c", 0, 0.5512, 0.25], ["Pd", "4c", 0, 0.9467, 0.25]], "relaxed_in": "r²SCAN", "starting_structure": "a calculated one from the Alexandria database"}, "values": {"unscreened_plasma_energy_of_free_electrons_eV": 3.3, "least_unscreened_plasma_energy_over_polarisations_eV": 2.85, "polarisation_of_plasmon_and_onset": "along c", "lowest_plasmon_eV": 9.27, "interband_onset_eV": null, "reflectance_percent": {"450 nm": 66, "550 nm": 63, "633 nm": 62, "650 nm": 62}, "permittivity_at_633_nm": {"ε1": 3.1, "ε2": 37}, "dip_in_reflectance": {"wavelength_nm": 650, "reflectance_percent": 62}, "interband_ε2": {"0.5 eV": 106, "0.75 eV": 65, "1 eV": 67, "1.25 eV": 50, "1.5 eV": 40, "2 eV": 37, "3 eV": 26, "5 eV": 7.2}, "colour_CIELAB": {"L*": 84, "a*": 0, "b*": -2, "C*": 2}, "sunlight_absorbed_by_an_opaque_piece_percent": 34, "daylight_through_a_10_nm_film_percent": 10, "width_of_hyperbolic_range_eV": 0.0, "absorption_of_a_small_sphere_in_water_um2_per_um3": {"400 to 700 nm": 7.7, "700 to 1350 nm": 3.0}, "mean_interband_ε2_from_800_to_2500_nm": 61}, "ground_state": {"method": "r²SCAN", "program": "dft", "energy_above_hull_meV_per_atom": 54, "magnetic_order": "none"}, "notes_on_the_results": {"notes": ["The free electrons' plasma energy is 3.30 eV (3.4 along a, 2.8 along b and 3.6 along c). The plasmon is given for light polarised along c, where the crystal conducts best. That polarisation's ε₁ first rises through zero at 0.73 eV, but with an ε₂ of 50 that is too damped to count as a plasmon. The lowest zero that is sharp, or has little loss, is the plasmon at 9.27 eV.", "For light polarised along c, the ε₂ of the transitions between bands is already over 1 at 0.3 eV, the lowest energy that is looked at, so no onset is given. A clear window, in which it stays under 1 just above the plasmon, is looked for only where the plasmon lies under 5 eV.", "At 633 nm, by axis, ε is 4.6 + 38i along a, −2.4 + 32i along b and 7.0 + 42i along c.", "The absorption of a small sphere of it in water has no strong, clear peak between 0.5 and 5 eV, but rises to 59 μm² per μm³ by 5 eV. The sphere's plasmon needs ε₁ near −3.5 and a small ε₂.", "From 0.98 eV to 2.21 eV, ε₁ is negative for one polarisation and positive for another, and that is the widest of several such stretches. But to count as hyperbolic it has to be larger in size than ε₂ in both, and no such range is 0.05 eV wide. Within that stretch it comes nearest at 1.11 eV, where ε is −4.0 + 53i along a, −13 + 66i along b and 11 + 56i along c."]}, "run_times": {"this_property": ["r²SCAN single point with independent-particle optics (10 atoms, 432 k-points, 216-point k-mesh for the optics, 180 bands, k·p interpolation between the k-points): 5.2 min on 4 vCPUs (Intel Xeon)."]}}